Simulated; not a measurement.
{"material": "amorphous As₃₀Te₂₆S₂₄Se₂₀", "nominal_atomic_percent": {"As": 30.0, "S": 24.0, "Se": 20.0, "Te": 26.0}, "how_its_cells_were_made": "A learned potential (a NEP) cooled 6 melts of about 100 atoms (starting temperature 1200 K) at 0.7 K/ps, under 0.3 GPa, and another, PET-MAD, annealed them. VASP, in r²SCAN+rVV10 without spin, then relaxed each glass's atoms and volume at 0 K. The melts were cooled under a load, which was chosen to bring six trial glasses near their measured densities. So fast a quench leaves more disorder than a real glass has, and the composition may really crystallise or unmix.", "cell": "Number 6 of 6. One cell's values scatter about the glass's.", "atoms_in_the_cell": {"As": 30, "S": 24, "Se": 20, "Te": 26}, "structure": {"method": "A learned potential's quench, last relaxed in r²SCAN+rVV10 by our DFT code.", "cubic_cell_side_angstrom": 14.307, "positions_angstrom": {"As": [[8.46, 1.2, 13.26], [8.57, 6.41, 9.56], [0.24, 1.52, 9.98], [12.51, 12.44, 9.42], [5.67, 9.25, 4.21], [5.25, 13.96, 0.52], [10.14, 5.19, 4.06], [3.73, 9.98, 9.3], [7.18, 1.14, 4.48], [0.82, 3.78, 12.86], [9.16, 8.5, 4.87], [9.32, 4.74, 7.78], [7.12, 4.46, 2.76], [3.9, 10.87, 2.03], [10.32, 4.68, 12.07], [2.9, 6.62, 13.5], [3.54, 12.29, 6.77], [13.65, 2.93, 1.68], [3.14, 2.0, 1.7], [13.77, 8.92, 2.45], [13.76, 9.71, 13.58], [5.96, 0.74, 10.87], [13.17, 13.48, 12.66], [9.45, 14.0, 10.39], [12.43, 9.58, 6.81], [13.05, 11.93, 4.55], [12.36, 4.87, 9.13], [5.66, 4.18, 13.61], [3.0, 3.8, 9.51], [4.38, 2.28, 6.35]], "S": [[2.08, 13.22, 5.27], [0.96, 8.79, 0.72], [4.71, 8.74, 2.15], [1.63, 3.62, 7.82], [5.69, 0.47, 6.13], [7.19, 13.82, 12.37], [9.3, 3.95, 2.34], [2.28, 2.01, 10.83], [0.36, 13.72, 10.93], [12.15, 9.48, 0.88], [11.45, 10.39, 4.54], [3.56, 4.65, 0.14], [4.68, 11.33, 4.13], [2.8, 13.74, 8.49], [2.53, 10.36, 7.43], [4.99, 2.45, 12.26], [10.36, 0.91, 12.1], [11.83, 11.97, 11.53], [9.07, 1.15, 5.71], [13.79, 11.34, 6.65], [11.52, 6.19, 10.88], [10.6, 3.41, 9.16], [6.79, 3.37, 4.76], [11.76, 1.98, 0.88]], "Se": [[13.28, 2.89, 11.53], [6.29, 6.69, 8.87], [10.32, 7.36, 3.05], [5.03, 2.76, 8.6], [11.28, 6.1, 7.27], [12.51, 4.87, 3.7], [1.21, 6.02, 11.84], [5.91, 11.67, 0.87], [13.61, 4.82, 0.14], [7.84, 10.08, 3.6], [7.87, 1.3, 9.46], [6.34, 2.77, 1.21], [0.52, 10.94, 3.21], [11.35, 0.19, 8.93], [3.93, 14.19, 2.57], [7.23, 10.37, 9.89], [8.06, 4.84, 11.29], [8.95, 10.56, 13.53], [0.19, 11.98, 14.02], [2.08, 10.48, 11.01]], "Te": [[2.27, 7.61, 4.23], [6.43, 8.4, 12.77], [0.12, 6.9, 5.81], [7.42, 6.67, 5.44], [3.47, 13.54, 12.89], [10.32, 8.93, 12.23], [7.1, 8.82, 7.66], [10.58, 12.04, 0.79], [8.72, 14.06, 1.19], [7.62, 7.06, 0.53], [3.88, 10.78, 12.86], [11.46, 0.31, 2.66], [1.96, 0.95, 6.75], [9.78, 13.19, 5.2], [13.73, 1.03, 4.27], [8.55, 11.99, 7.42], [2.03, 3.22, 3.85], [0.67, 6.97, 8.5], [0.95, 1.18, 0.46], [10.26, 6.66, 13.98], [5.39, 12.07, 9.41], [10.62, 10.51, 8.65], [4.61, 6.75, 11.52], [12.63, 3.16, 5.6], [13.61, 9.23, 9.39], [3.83, 5.33, 4.36]]}}, "density": {"method": "The volume that VASP's r²SCAN+rVV10 gave after the learned potential's quench.", "known_error": "It was about 4% under the measured density in 32 chalcogenide glasses and films.", "g_per_cm3": 4.49}, "thermal_conductivity": {"method": "Calculated by the harmonic theory of Allen and Feldman, in r²SCAN+rVV10 without spin, by our plane-wave PAW DFT code. That relaxed the cell's atoms again at its volume, to 0.003 eV/Å, and found its force constants by perturbation theory, at 300 eV and Γ. They were interpolated to 4×4×4 wavevectors, with the long-ranged forces of the Born charges. A mode's diffusivity sums its couplings to the others by the heat flux, and we gave that sum's delta function a Gaussian's standard deviation of 0.39 meV, which is four spacings of the lower half of the modes. The modes have Bose–Einstein statistics, and the structure is frozen at every temperature. Anharmonicity, the long free paths of sound waves, any electrons' heat and a film's interfaces are left out.", "known_error": "It usually reads low, and it failed its check on changes. For about 35 chalcogenide glasses and films at room temperature, it gave a median of about 0.75 of the measured value, and 0.6 to 1.15 for eight in ten. Most bulk selenides read about 0.7, as did Ge₂Sb₂Te₅, the best-measured film, while one laboratory's films and two Te-rich glasses mostly read high. It followed the changes among bulk Ge–Ga–Se glasses, but among like tellurides it did worse than assuming none. Other temperatures are unchecked, and many such glasses soften or crystallise below 600 K.", "at_300_k_w_per_m_k": 0.143, "along_x_y_and_z_at_300_k_w_per_m_k": [0.15, 0.133, 0.146], "by_temperature_w_per_m_k": {"100 K": 0.13, "150 K": 0.137, "200 K": 0.14, "250 K": 0.142, "300 K": 0.143, "400 K": 0.144, "500 K": 0.144, "600 K": 0.144}}, "dielectric_response": {"method": "Perturbation theory in r²SCAN+rVV10 by our DFT code, on one shifted k-point, with the ions' part from the harmonic modes at Γ. One soft mode can dominate that part in a cell.", "known_error": "These weren't checked against measurements, and defect levels in a quenched cell's gap can inflate them. In 99 chalcogenide cells the electronic constant was a median 6% above that of a method in VASP, and the static one 9%.", "electronic_dielectric_constant": 10.8, "static_dielectric_constant": 20.4, "mean_born_charges_e": {"As": 2.17, "S": -1.72, "Se": -1.44, "Te": 0.19}}, "run_times": ["r²SCAN+rVV10 relaxation, perturbation theory with a field and Allen–Feldman sums in our DFT code (100 atoms): 1,153 s on 16 vCPUs (AMD EPYC)."]}